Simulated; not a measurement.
{"formula": "BaSrInSbO6", "space_group": "F-43m", "property": "band gap under pressure", "method": {"name": "r²SCAN, from cells of slightly less and more volume with the shape and atoms relaxed, at 0 K", "program": "dft", "known_error": "In our tests of r²SCAN on nine mostly stiff crystals without moments, the gap's dE/d ln V was on average 1.0 eV from the measured one and its dE/dP 7 meV per GPa, though a soft crystal's error per GPa can be many times that."}, "notes": ["The slopes leave out spin–orbit coupling, which can change them.", "The remaining notes are on the crystal's structure and ground state.", "The gap of an oxide of Zn, Cd, In or tetravalent Sn in r²SCAN is often half the real one."], "values": {"gap_slope_with_pressure_meV_per_GPa": 79.7, "gap_slope_with_log_volume_eV": -12.2, "least_direct_gap_slope_with_log_volume_eV": -12.2, "hydrostatic_bulk_modulus_GPa": 153}, "structure": {"cell": {"a": 8.221}, "sites": [["Ba", "4a", 0, 0, 0], ["Sr", "4b", 0.5, 0.5, 0.5], ["In", "4c", 0.25, 0.25, 0.25], ["Sb", "4d", 0.75, 0.75, 0.75], ["O", "24g", 0.5095, 0.25, 0.25]], "relaxed_in": "r²SCAN", "starting_structure": "a calculated one from the Materials Project"}, "ground_state": {"method": "r²SCAN", "program": "dft", "energy_above_hull_meV_per_atom": 24, "band_gap_eV": 1.93, "band_gap_with_spin_orbit_eV": 1.93, "magnetic_order": "none"}, "notes_on_the_results": {"notes": ["With 2% less and more volume (steps of 0.02 in ln V), and the shape and atoms relaxed, the pressure changes by +3.21 and −2.92 GPa, which is a bulk modulus of 153 GPa.", "The r²SCAN gap changes by +248 meV when squeezed and by −241 meV when stretched, so dE/d ln V is −12.21 eV and dE/dP is 79.7 meV per GPa.", "The gap stays direct, so the least direct gap has nearly the same slope."]}, "run_times": {"this_property": ["r²SCAN relaxation in a fixed cell, 3 runs (10 atoms, 7×7×7 k-mesh): from 14 s to 23 s (both of those: 3 steps) on 4 vCPUs (AMD EPYC), summing to 55 s.", "r²SCAN single point with band energies, 3 runs (10 atoms, 4×4×4 k-mesh, bands at 22 k-points): 11 to 13 s each on 4 vCPUs (AMD EPYC), summing to 37 s.", "Together these used 6.1 vCPU-minutes."]}}